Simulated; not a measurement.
{"series": "Scattering at one chosen face of each conductor, with about 4 Cl atoms on each nm², laid at random and annealed", "what_changes": "the conductor, and with it the face", "about": "These values are gathered from the members' own records, and the series may have further members that aren't given here. A pair of members is compared in the methods that have both. The methods disagree on it if two put it in opposite orders, each by more than any stated margin, and it's otherwise too close to tell if one is within that margin. Signs are counted likewise. A percentage is null where the mean size is within the margin. Agreement between methods doesn't show that they're right.", "quantities": [{"quantity": "drift_lost", "methods_and_checks": ["Plane-wave PAW DFT in the DFT code gave the probabilities with which the face reflects each Bloch state at the Fermi level of a half-infinite crystal into each other one. Boltzmann's equation then gave what that costs a current along the face, with the crystal's own band velocities and one mean free path for all states. Nothing is fitted. Structures were relaxed in r²SCAN (with rVV10 under a sheet), in cells about 1 nm wide, but for steps and ordered layers. A learned potential first relaxed any defects and roughness, and annealed or melted any cover that was laid at random, which may have ordered. All methods share those structures. Faces and their endings were chosen by their geometry, and not by their energies. drift_lost is 0 for a face that keeps every electron's velocity along it, and 1 for a diffuse one, and it passes 1 where electrons are turned back. One minus it is the specularity that gives a thick film the same resistivity under Fuchs' boundary condition on this crystal's own Fermi surface. That isn't the one that the free-electron formula would fit, nor the share that keeps its wavevector. The added resistivity times the thickness is for one such face on a film that is much thicker than the mean free path, and doesn't depend on that path. Both are means over the current's directions in the face, unless one is named. A point defect's cross-section is the rise in drift_lost over the flat bare face's, times the area for each defect. The atoms are frozen. Left out are roughness on scales beyond the cell, any conduction by surface states or by a covering layer itself, collisions while an electron lingers at the face, and a thin film's own quantised bands. This method missed its lab check. The main method differed from 14 measured rises in resistivity of thin single-crystal films, of 6 elemental metals, by a factor of 1.8 on average (all too low), with a guessed roughness or cover and the other face diffuse. In the one magnet it was over fourfold too low. It differed from 12 measured effects of covering or roughening a face by a factor of 2.0 on average, and on differences between one metal's covers did hardly better than predicting none. Nearly all of those measurements are from one laboratory. No compound has a firm check. Earlier calculations of scattering at faces missed too. For adsorbates in eight small cells, a cutoff of 570 eV, a thicker slab and a denser self-consistent mesh each moved drift_lost by at most 1.5%, four times the summed k-points by at most 3% (but one bare face's by 7%), and a deeper and finer relaxation by at most 6%. Cells 1.5 times as wide moved it by at most 3% for four rough faces and by +13% for an oxidised one, and raised four lone adsorbates' cross-sections by 0 to 23%. A smearing of 0.2 eV can itself change a face's reflections. Quantum wave packets, in tight-binding models fitted to DFT, were run on wide unrelaxed films 4 to 10 nm thick, with a lifetime of 15 fs. Their rise over the bulk's resistivity was the following multiple of this model's for the same finite film: 1.07 to 1.4 for rough Cu(111) and Cu(100), 1.4 to 1.6 for rough Rh(111), 1.6 to 2.4 for rough Mo(100), 0.8 to 0.9 for flat Cu(111), 1.2 to 1.3 for flat Rh(111), and 1.6 to 1.9 for flat Mo(100). On flat Cu(100) they gave a rise of 2 to 4%, where this model gives under 0.5%."], "members": [{"member": "Cu(111)", "r²SCAN": 0.584, "PBEsol": 0.596, "LAK": 0.584}, {"member": "Al(111)", "note": "Its two samples' drift_lost differs by 0.10.", "r²SCAN": 0.63, "PBEsol": 0.622, "LAK": 0.643}, {"member": "Co(0001)"}, {"member": "CoAl(110)"}, {"member": "CoSi2(111), ending in Si that lies 0.77 Å above the next layer, of Co", "note": "Its two samples' drift_lost differs by 0.08.", "r²SCAN": 0.832, "PBEsol": 0.844, "LAK": 0.818}, {"member": "CuAl2(110), ending in Al that lies 1.35 Å above the next layer, of Al (cut 1)", "r²SCAN": 0.702, "PBEsol": 0.697, "LAK": 0.696}, {"member": "Ir(111)", "r²SCAN": 0.889, "PBEsol": 0.886, "LAK": 0.898, "PBEsol+SOC": 0.868}, {"member": "IrAl(110)", "note": "Its own record has a doubt."}, {"member": "Mo(110)", "r²SCAN": 0.523, "PBEsol": 0.531, "LAK": 0.524}, {"member": "NiAl(110)", "r²SCAN": 0.636, "PBEsol": 0.629, "LAK": 0.639}, {"member": "NiSi(010)", "note": "Its two samples' drift_lost differs by 0.20.", "r²SCAN": 0.732, "PBEsol": 0.724, "LAK": 0.728}, {"member": "NiSi2(111), ending in Si that lies 0.78 Å above the next layer, of Ni", "note": "The two samples have the same energy within 5 meV, and are probably one ordered structure, so their mean isn't one over disorder.", "r²SCAN": 0.589, "PBEsol": 0.567, "LAK": 0.608}, {"member": "Rh(111)", "r²SCAN": 0.901, "PBEsol": 0.897, "LAK": 0.918}, {"member": "RhAl(110)", "note": "Its two samples' drift_lost differs by 0.12. Its own record has a doubt."}, {"member": "Ru(0001)", "note": "The two samples have the same energy within 5 meV, and are probably one ordered structure, so their mean isn't one over disorder.", "r²SCAN": 0.412, "PBEsol": 0.41, "LAK": 0.414}, {"member": "RuAl(110)", "r²SCAN": 0.599, "PBEsol": 0.591, "LAK": 0.623}, {"member": "TiSi2(001)", "note": "In this cell the flat bare face is reconstructed, with its outermost atoms 0.16 Å rms off the crystal's period. It may differ in another cell or when warm. The two samples have the same energy within 5 meV, and are probably one ordered structure, so their mean isn't one over disorder.", "r²SCAN": 0.328, "PBEsol": 0.323, "LAK": 0.334}, {"member": "W(110)", "r²SCAN": 0.445, "PBEsol": 0.466, "LAK": 0.412, "PBEsol+SOC": 0.488}]}, {"quantity": "one face's added resistivity times the film's thickness, in µΩ cm nm", "methods_and_checks": ["Plane-wave PAW DFT in the DFT code gave the probabilities with which the face reflects each Bloch state at the Fermi level of a half-infinite crystal into each other one. Boltzmann's equation then gave what that costs a current along the face, with the crystal's own band velocities and one mean free path for all states. Nothing is fitted. Structures were relaxed in r²SCAN (with rVV10 under a sheet), in cells about 1 nm wide, but for steps and ordered layers. A learned potential first relaxed any defects and roughness, and annealed or melted any cover that was laid at random, which may have ordered. All methods share those structures. Faces and their endings were chosen by their geometry, and not by their energies. drift_lost is 0 for a face that keeps every electron's velocity along it, and 1 for a diffuse one, and it passes 1 where electrons are turned back. One minus it is the specularity that gives a thick film the same resistivity under Fuchs' boundary condition on this crystal's own Fermi surface. That isn't the one that the free-electron formula would fit, nor the share that keeps its wavevector. The added resistivity times the thickness is for one such face on a film that is much thicker than the mean free path, and doesn't depend on that path. Both are means over the current's directions in the face, unless one is named. A point defect's cross-section is the rise in drift_lost over the flat bare face's, times the area for each defect. The atoms are frozen. Left out are roughness on scales beyond the cell, any conduction by surface states or by a covering layer itself, collisions while an electron lingers at the face, and a thin film's own quantised bands. This method missed its lab check. The main method differed from 14 measured rises in resistivity of thin single-crystal films, of 6 elemental metals, by a factor of 1.8 on average (all too low), with a guessed roughness or cover and the other face diffuse. In the one magnet it was over fourfold too low. It differed from 12 measured effects of covering or roughening a face by a factor of 2.0 on average, and on differences between one metal's covers did hardly better than predicting none. Nearly all of those measurements are from one laboratory. No compound has a firm check. Earlier calculations of scattering at faces missed too. For adsorbates in eight small cells, a cutoff of 570 eV, a thicker slab and a denser self-consistent mesh each moved drift_lost by at most 1.5%, four times the summed k-points by at most 3% (but one bare face's by 7%), and a deeper and finer relaxation by at most 6%. Cells 1.5 times as wide moved it by at most 3% for four rough faces and by +13% for an oxidised one, and raised four lone adsorbates' cross-sections by 0 to 23%. A smearing of 0.2 eV can itself change a face's reflections. Quantum wave packets, in tight-binding models fitted to DFT, were run on wide unrelaxed films 4 to 10 nm thick, with a lifetime of 15 fs. Their rise over the bulk's resistivity was the following multiple of this model's for the same finite film: 1.07 to 1.4 for rough Cu(111) and Cu(100), 1.4 to 1.6 for rough Rh(111), 1.6 to 2.4 for rough Mo(100), 0.8 to 0.9 for flat Cu(111), 1.2 to 1.3 for flat Rh(111), and 1.6 to 1.9 for flat Mo(100). On flat Cu(100) they gave a rise of 2 to 4%, where this model gives under 0.5%."], "members": [{"member": "Cu(111)", "r²SCAN": 6.81, "PBEsol": 6.89, "LAK": 6.86}, {"member": "Al(111)", "note": "Its two samples' drift_lost differs by 0.10.", "r²SCAN": 5.97, "PBEsol": 5.56, "LAK": 6.22}, {"member": "Co(0001)"}, {"member": "CoAl(110)"}, {"member": "CoSi2(111), ending in Si that lies 0.77 Å above the next layer, of Co", "note": "Its two samples' drift_lost differs by 0.08.", "r²SCAN": 15.71, "PBEsol": 15.68, "LAK": 15.59}, {"member": "CuAl2(110), ending in Al that lies 1.35 Å above the next layer, of Al (cut 1)", "r²SCAN": 9.19, "PBEsol": 8.71, "LAK": 9.35}, {"member": "Ir(111)", "r²SCAN": 5.21, "PBEsol": 5.21, "LAK": 5.32, "PBEsol+SOC": 5.41}, {"member": "IrAl(110)", "note": "Its own record has a doubt."}, {"member": "Mo(110)", "r²SCAN": 5.51, "PBEsol": 5.44, "LAK": 5.7}, {"member": "NiAl(110)", "r²SCAN": 8.81, "PBEsol": 8.65, "LAK": 8.89}, {"member": "NiSi(010)", "note": "Its two samples' drift_lost differs by 0.20.", "r²SCAN": 15.88, "PBEsol": 15.74, "LAK": 15.83}, {"member": "NiSi2(111), ending in Si that lies 0.78 Å above the next layer, of Ni", "note": "The two samples have the same energy within 5 meV, and are probably one ordered structure, so their mean isn't one over disorder.", "r²SCAN": 17.87, "PBEsol": 16.05, "LAK": 19.05}, {"member": "Rh(111)", "r²SCAN": 4.68, "PBEsol": 4.68, "LAK": 4.75}, {"member": "RhAl(110)", "note": "Its two samples' drift_lost differs by 0.12. Its own record has a doubt."}, {"member": "Ru(0001)", "note": "The two samples have the same energy within 5 meV, and are probably one ordered structure, so their mean isn't one over disorder.", "r²SCAN": 2.95, "PBEsol": 2.95, "LAK": 2.97}, {"member": "RuAl(110)", "r²SCAN": 6.54, "PBEsol": 6.42, "LAK": 6.82}, {"member": "TiSi2(001)", "note": "In this cell the flat bare face is reconstructed, with its outermost atoms 0.16 Å rms off the crystal's period. It may differ in another cell or when warm. The two samples have the same energy within 5 meV, and are probably one ordered structure, so their mean isn't one over disorder.", "r²SCAN": 5.39, "PBEsol": 5.33, "LAK": 5.47}, {"member": "W(110)", "r²SCAN": 6.47, "PBEsol": 6.26, "LAK": 6.73, "PBEsol+SOC": 7.69}]}]}